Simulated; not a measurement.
{"formula": "CsRb2TcCl8", "space_group": "P2/m", "property": "relaxed structure and formation energy", "method": {"name": "r²SCAN+rVV10", "program": "dft"}, "notes": ["A learned potential took the relaxation's first steps, and DFT finished it. No distortion of lower symmetry was looked for, except any that an order of spins or orbitals brings, so the crystal may be unstable against one.", "The hull is built from a list of measured and predicted phases of these elements, in the same method. Most of those were relaxed by a learned potential and then loosely by DFT, which in a few left the potential's cell as it was.", "In our tests the cohesive energies of 22 transition metals missed by 0.4 eV per atom on average, and a compound carries its elements' errors in proportion.", "The density takes Tc's mass number as 98.", "A label such as Cl1 counts that element's sites, in the structure's order.", "The formation energy is relative to bcc Cs, bcc Rb, hcp Tc and Cl₂ molecules.", "Our list of phases has no other structure of this formula, so none was compared.", "Technetium has no stable isotope, so this crystal is radioactive.", "Its gap is called direct or indirect in the zone of the magnetic cell, which is twice as large as the crystal's primitive cell and folds its bands.", "Without a U, the gap in r²SCAN+rVV10 of a compound with moments on an open d shell can be several times too narrow.", "r²SCAN+rVV10 can choose the wrong magnetic order, or give one to a crystal that really has none."], "structure": {"cell": {"a": 5.726, "b": 6.856, "c": 9.199, "beta": 106.15}, "sites": [["Cs", "1a", 0, 0, 0], ["Rb", "2n", 0.3556, 0.5, 0.6853], ["Tc", "1c", 0, 0, 0.5], ["Cl", "2m", 0.3453, 0, 0.7139], ["Cl", "2n", 0.2329, 0.5, 0.0015], ["Cl", "4o", 0.1668, 0.2427, 0.3763]], "relaxed_in": "r²SCAN+rVV10", "before_relaxation": {"source": "a calculated one from the Alexandria database", "space_group": "P2/m", "cell": {"a": 5.848, "b": 7.059, "c": 9.691, "beta": 105.33}, "sites": [["Cs", "1a", 0, 0, 0], ["Rb", "2n", 0.3482, 0.5, 0.6892], ["Tc", "1c", 0, 0, 0.5], ["Cl", "2m", 0.328, 0, 0.7078], ["Cl", "2n", 0.2417, 0.5, 0.0029], ["Cl", "4o", 0.1739, 0.2385, 0.3874]]}}, "values": {"formation_energy_eV_per_atom": -1.674, "energy_above_hull_meV_per_atom": 63, "cohesive_energy_eV_per_atom": 3.31, "band_gap_eV": 0.84, "gap_is_direct": true, "least_direct_gap_eV": 0.84, "density_g_per_cm3": 3.28, "volume_Å3_per_atom": 28.91, "magnetic_order": "antiferromagnetic", "kind_of_order_is_decided_in_this_method": true, "net_moment_μB_per_formula_unit": 0.0, "dimensions_of_bonding": 3, "is_polar": false, "nearest_neighbours_Å": {"Tc–Cl": 2.36, "Cl–Cl": 2.66, "Rb–Cl": 3.17, "Cs–Cl": 3.68}, "neighbours": {"Cs": "12 Cl at 3.68 to 3.94 Å [distorted CsCl₁₂ icosahedron]", "Rb": "10 Cl at 3.17 to 3.44 Å", "Tc": "6 Cl (4 at 2.36 and 2 at 2.37 Å) [TcCl₆ octahedron]", "Cl1": "1 Tc at 2.37 Å, 2 Rb at 3.44 Å and 2 Cs at 3.71 and 3.94 Å", "Cl2": "1 Cl at 2.66 Å, 2 Rb at 3.17 and 3.18 Å and 2 Cs at 3.68 Å", "Cl3": "1 Tc at 2.36 Å, 3 Rb (1 at 3.26, 1 at 3.38 and 1 at 3.43 Å) and 1 Cs at 3.72 Å"}, "lowest_mixture_of_other_formulas": [{"formula": "Cs2TcCl6", "space_group": "Fm-3m", "share_of_atoms": 0.375, "formation_energy_eV_per_atom": -1.794, "structure_is_from": "the Materials Project"}, {"formula": "Rb2TcCl6", "space_group": "Fm-3m", "share_of_atoms": 0.375, "formation_energy_eV_per_atom": -1.752, "structure_is_from": "the Materials Project"}, {"formula": "RbCl3", "space_group": "Pnma", "share_of_atoms": 0.167, "formation_energy_eV_per_atom": -1.3, "structure_is_by_analogy": true}, {"formula": "RbCl", "space_group": "Pm-3m", "share_of_atoms": 0.083, "formation_energy_eV_per_atom": -2.282, "structure_is_from": "the Materials Project"}], "energy_above_that_mixture_meV_per_atom": 63}, "notes_on_the_results": {"notes": ["The RbCl in the mixture lies 5 meV per atom below its usual form, which is in space group Fm-3m (COD 9009736)."], "on_the_method": {"known_error": "On compounds with a large volume per atom in our tests, it missed measured formation enthalpies by 0.06 eV per atom and volumes by 1.7% on average. Its competing phases and elements may have used any of our builds. Put on one zero, their energies agreed within 0.13 meV per atom in nine of ten, but about one magnetic run in fifty ended in another state."}}, "run_times": {"relaxation_and_ground_state": ["The learned potential PET-MAD, first guess at the structure, which DFT may not use (12 atoms): 8 s on 4 vCPUs (AMD EPYC).", "r²SCAN+rVV10 single point, 2 runs (12 atoms): 23 s (80 k-points, light settings) and 31 s (24 k-points, spin-polarised) on 4 vCPUs (Intel Xeon).", "r²SCAN+rVV10 single point, 12 runs (spin-polarised): from 9 s (12 atoms, 80 k-points, light settings) to 48 s (24 atoms, 120 k-points) on 16 vCPUs, summing to 4.0 min.", "r²SCAN+rVV10 relaxation, 2 runs (spin-polarised, 5 steps): 14 s (24 atoms, 36 k-points) and 48 s (12 atoms, 112 k-points) on 16 vCPUs.", "r²SCAN+rVV10 single point with band energies, 2 runs (24 atoms, 120 k-points, spin-polarised): 94 s (bands at 53 k-points) and 95 s (bands at 76 k-points) on 16 vCPUs (Intel Xeon).", "Together these used 2.2 vCPU-hours."]}}